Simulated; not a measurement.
{"material": "amorphous SiO₂/largely crystalline HfO₂ with an oxide layer of 50% Be and 50% Zr", "family": "dipole layers between amorphous silica and largely crystalline hafnia", "design": {"dopant": "Zr", "codopant": "Be", "share": 50}, "added_cations_1e14_per_cm2": {"Be": 3.63, "Zr": 3.63}, "method": "Learned potentials made this structure. NEP89 quenched the two films, and PET-MAD relaxed them, and then, with every mass set to 25 u, melted the middle of the stack at 5000 K, held it at 3200 K for 4.5 ps, cooled it to 1400 K in 9 ps and then to 100 K, and relaxed it. r²SCAN at 500 eV (PAW, Γ point, dipole correction) then relaxed it for up to 12 steps, towards 0.12 eV/Å. Atoms tagged 0 stayed where the potentials put them, and those tagged 2 moved as one body. The undoped stacks' and crystalline oxides' values were calculated beforehand in the DFT code, with the same PAW files. A threshold shift is the vacuum step of a blank, which is the same stack with a layer of HfO₂, less this stack's.", "check_against_measurements": "This method missed its check: for six elements, differences between mean shifts were 0.32 V off, where 0.25 was allowed and predicting no change gives 0.44. That supports a large change's direction, and not its size. The other quantities are unchecked. No measured shift was compared for Be. No measured shift was compared for Zr.", "limits": "There is no silicon channel, gate metal or fixed charge, and the layer was put at the interface by hand. The potentials have no explicit long-range electrostatics. PET-MAD's energies favour large dipoles more than r²SCAN's do, so it probably exaggerates differences between layers. The slab's free faces can set its gap. The melt's height is fixed by an assumed volume for each oxide, which the added thickness mostly repeats.", "note": "This is one small glass. Its step scatters from glass to glass by 0.6 to 1.2 V, depending on the layer, so only the mean of many is a prediction. A state's shares are as the DFT code divides it among the atoms, and another division would give other shares.", "zero_of_the_shifts": "The blank only adds HfO₂ to HfO₂, which should shift nothing, yet its vacuum step lies 0.26 ± 0.05 V from that of the stack with no layer, for an unknown cause. So the zero of these shifts is unsure by about that much, and those from the blank were mostly more negative than the measured ones.", "threshold_shift_of_all_cells_V": {"mean": 0.034, "standard_error": 0.067, "cells": 128, "mean_from_the_stack_with_no_layer": 0.299}, "r2SCAN": {"vacuum_step_hafnia_less_silica_eV": -1.967, "slab_gap_eV": 4.147, "highest_filled_state_shares": {"O": 0.96, "Si": 0.02, "Hf": 0.01, "Zr": 0.01, "Be": 0.0}, "lowest_empty_state_shares": {"O": 0.36, "Si": 0.01, "Hf": 0.26, "Zr": 0.37, "Be": 0.0}, "threshold_shift_V": 1.42, "largest_force_left_eV_per_angstrom": 0.106, "dopants": {"Be": {"effective_coordination_number": 3.36, "oxygen_bond_angstrom": 1.584, "share_of_its_oxygens_on_Si": 0.62, "share_of_its_oxygens_on_Hf": 0.54}, "Zr": {"effective_coordination_number": 5.19, "oxygen_bond_angstrom": 2.071, "share_of_its_oxygens_on_Si": 0.5, "share_of_its_oxygens_on_Hf": 0.6}}, "Si_O_Si_bridges": 37, "oxygens_on_one_Si": 22, "O_O_bonds": 0}, "structure_from_the_learned_potentials": {"cell_angstrom": [10.5, 10.5, 28.0], "elements": "O O Si Si O O O O O Si O O O Si Si Si O O Si O Si O O Si O Si O Si O O O O O O O Si Si O Si O Si Si Si O O O Si Si O Si O O O O Si O O Si O O O O O O Si O O O O O Si O Hf O O O O Hf Hf Hf O O O O O Hf O Hf O Hf O O O O Hf Hf O O Hf O O O Hf Hf Hf O O O O Hf O O Hf O O Hf Hf O O O O O O O O Hf O Hf O O O O Hf O O O Hf Hf O Hf O O Hf O Zr O Zr Zr O Be O O O O O O O Zr Be O O O Be Be", "tags": "01011100010100111110101100111011011000000010000101000001101110110101001122121222111121212111222212121112122211222112112212211112111212212221121211111111111111111111", "positions_angstrom": [[4.548, 9.423, 6.053], [9.924, 3.617, 9.006], [1.286, 8.733, 8.662], [0.599, 2.607, 9.523], [8.329, 4.449, 11.77], [3.305, 0.637, 10.15], [8.358, 1.677, 8.223], [8.595, 7.397, 7.516], [8.01, 4.345, 7.328], [4.801, 6.124, 10.005], [7.079, 8.586, 5.563], [0.037, 1.714, 10.682], [4.397, 6.359, 8.44], [4.321, 5.8, 6.943], [5.029, 8.676, 11.832], [5.305, 1.422, 14.253], [8.942, 8.633, 9.913], [7.549, 6.975, 11.854], [1.716, 7.855, 15.652], [0.946, 1.65, 8.205], [9.356, 7.361, 8.963], [2.76, 8.645, 7.974], [5.888, 1.299, 9.437], [9.024, 4.26, 13.235], [8.089, 6.135, 5.337], [7.242, 4.876, 5.984], [3.514, 9.285, 11.939], [4.325, 1.75, 9.549], [0.112, 7.428, 15.271], [6.336, 0.711, 5.081], [4.897, 7.572, 10.663], [3.596, 5.374, 10.774], [6.229, 2.314, 7.12], [6.205, 9.66, 11.268], [6.502, 1.382, 13.232], [0.662, 1.818, 6.594], [0.393, 9.435, 5.987], [3.767, 2.085, 8.055], [6.037, 2.273, 5.523], [2.039, 2.406, 6.018], [8.977, 3.139, 7.792], [6.831, 1.205, 8.121], [2.465, 10.128, 11.06], [0.237, 0.528, 5.688], [6.647, 10.227, 7.5], [4.456, 2.57, 5.382], [3.451, 2.866, 6.637], [4.859, 8.906, 19.146], [1.895, 8.942, 5.545], [3.047, 3.889, 11.125], [9.952, 2.892, 6.509], [6.951, 3.549, 5.011], [3.434, 4.455, 6.92], [9.718, 8.455, 5.394], [8.378, 7.651, 5.929], [4.283, 2.935, 10.639], [1.817, 3.514, 10.118], [3.227, 8.516, 6.4], [1.364, 0.142, 12.2], [2.73, 3.803, 12.722], [0.892, 2.017, 14.114], [3.613, 6.975, 6.073], [8.75, 2.719, 13.763], [6.252, 5.364, 10.214], [6.135, 9.835, 6.002], [8.801, 6.046, 9.73], [0.512, 7.299, 8.838], [4.229, 7.42, 18.925], [0.296, 9.447, 7.6], [5.799, 5.492, 6.377], [7.72, 5.685, 10.866], [1.439, 9.337, 10.121], [1.491, 0.143, 21.459], [5.326, 8.898, 20.98], [9.361, 3.906, 16.154], [0.122, 0.147, 22.932], [1.185, 7.119, 19.423], [9.328, 1.893, 22.56], [1.49, 7.143, 21.458], [9.328, 8.892, 22.562], [1.264, 3.566, 19.301], [6.695, 0.64, 19.215], [8.81, 9.278, 17.518], [6.269, 2.303, 17.288], [5.371, 7.146, 22.938], [7.515, 7.457, 17.736], [8.182, 0.143, 22.988], [2.488, 3.569, 17.538], [2.602, 1.893, 21.176], [0.063, 5.439, 18.944], [3.73, 1.985, 17.265], [0.854, 2.205, 17.096], [0.123, 7.146, 22.933], [8.182, 3.644, 22.986], [4.075, 8.892, 22.563], [6.739, 7.144, 21.464], [3.901, 3.744, 19.12], [0.075, 5.399, 20.975], [3.894, 4.855, 14.948], [7.85, 1.894, 21.176], [5.507, 5.684, 14.277], [8.786, 1.678, 17.583], [7.75, 3.715, 17.643], [1.49, 3.644, 21.459], [0.213, 8.724, 18.645], [8.182, 7.142, 22.989], [5.371, 0.145, 22.937], [7.851, 5.394, 21.175], [4.9, 2.918, 14.964], [4.975, 1.879, 18.967], [7.853, 8.893, 21.176], [5.371, 3.645, 22.938], [4.074, 5.393, 22.564], [6.793, 5.492, 17.361], [9.217, 3.86, 18.972], [4.075, 1.892, 22.565], [5.125, 5.456, 18.822], [0.257, 10.436, 15.323], [0.076, 8.898, 20.976], [5.324, 5.398, 20.981], [4.168, 10.37, 19.109], [0.122, 3.645, 22.931], [2.93, 3.644, 22.986], [7.52, 7.775, 15.725], [1.08, 5.198, 17.276], [10.392, 1.986, 18.834], [6.466, 3.732, 19.326], [6.74, 0.142, 21.465], [0.686, 0.129, 19.188], [8.56, 5.51, 14.173], [2.394, 6.429, 15.24], [2.93, 0.143, 22.987], [6.983, 6.941, 13.924], [0.075, 1.898, 20.974], [2.604, 8.894, 21.172], [9.371, 6.936, 18.327], [9.327, 5.393, 22.561], [6.739, 3.644, 21.464], [5.324, 1.899, 20.98], [9.881, 1.868, 15.537], [8.289, 0.475, 15.416], [2.929, 7.143, 22.986], [7.153, 0.308, 17.243], [2.603, 5.394, 21.174], [9.197, 9.124, 15.273], [1.444, 8.442, 17.15], [2.042, 0.303, 14.126], [0.292, 5.298, 15.374], [2.401, 8.974, 14.754], [10.393, 0.817, 11.802], [8.941, 0.447, 12.286], [6.654, 6.902, 19.435], [5.541, 8.183, 13.265], [5.602, 0.64, 15.709], [3.857, 0.921, 13.748], [4.047, 4.92, 16.923], [1.986, 3.946, 15.25], [8.061, 9.18, 11.6], [7.998, 1.484, 13.077], [6.107, 9.004, 17.983], [8.514, 8.586, 13.508], [0.175, 4.434, 13.449], [4.985, 2.069, 16.329], [1.51, 3.435, 13.695]]}, "structure_after_r2SCAN": {"cell_angstrom": [10.5, 10.5, 28.0], "elements": "O O Si Si O O O O O Si O O O Si Si Si O O Si O Si O O Si O Si O Si O O O O O O O Si Si O Si O Si Si Si O O O Si Si O Si O O O O Si O O Si O O O O O O Si O O O O O Si O Hf O O O O Hf Hf Hf O O O O O Hf O Hf O Hf O O O O Hf Hf O O Hf O O O Hf Hf Hf O O O O Hf O O Hf O O Hf Hf O O O O O O O O Hf O Hf O O O O Hf O O O Hf Hf O Hf O O Hf O Zr O Zr Zr O Be O O O O O O O Zr Be O O O Be Be", "tags": "01011100010100111110101100111011011000000010000101000001101110110101001122121222111121212111222212121112122211222112112212211112111212212221121211111111111111111111", "positions_angstrom": [[4.548, 9.423, 6.053], [9.923, 3.612, 9.008], [1.286, 8.733, 8.662], [0.61, 2.616, 9.519], [8.298, 4.418, 11.688], [3.288, 0.669, 10.146], [8.358, 1.677, 8.223], [8.595, 7.397, 7.516], [8.01, 4.345, 7.328], [4.815, 6.12, 9.986], [7.079, 8.586, 5.563], [0.089, 1.741, 10.708], [4.397, 6.359, 8.44], [4.321, 5.8, 6.943], [5.072, 8.709, 11.763], [5.291, 1.428, 14.117], [8.969, 8.632, 9.885], [7.534, 6.954, 11.785], [1.705, 7.842, 15.518], [0.946, 1.65, 8.205], [9.366, 7.354, 8.947], [2.76, 8.645, 7.974], [5.886, 1.312, 9.433], [9.005, 4.242, 13.139], [8.089, 6.135, 5.337], [7.242, 4.876, 5.984], [3.551, 9.28, 11.874], [4.326, 1.761, 9.545], [0.096, 7.438, 15.152], [6.336, 0.711, 5.081], [4.949, 7.555, 10.651], [3.603, 5.396, 10.768], [6.229, 2.314, 7.12], [6.234, 9.675, 11.152], [6.486, 1.374, 13.096], [0.662, 1.818, 6.594], [0.393, 9.435, 5.987], [3.767, 2.085, 8.055], [6.037, 2.273, 5.523], [2.039, 2.406, 6.018], [8.977, 3.139, 7.792], [6.831, 1.205, 8.121], [2.477, 10.128, 11.043], [0.237, 0.528, 5.688], [6.647, 10.227, 7.5], [4.456, 2.57, 5.382], [3.451, 2.866, 6.637], [4.837, 8.944, 18.999], [1.895, 8.942, 5.545], [3.054, 3.913, 11.095], [9.952, 2.892, 6.509], [6.951, 3.549, 5.011], [3.434, 4.455, 6.92], [9.718, 8.455, 5.394], [8.378, 7.651, 5.929], [4.286, 2.951, 10.632], [1.825, 3.544, 10.095], [3.227, 8.516, 6.4], [1.373, 0.11, 12.192], [2.748, 3.849, 12.704], [0.856, 2.009, 14.0], [3.613, 6.975, 6.073], [8.721, 2.712, 13.677], [6.249, 5.331, 10.146], [6.135, 9.835, 6.002], [8.809, 6.034, 9.691], [0.512, 7.299, 8.838], [4.218, 7.457, 18.775], [0.296, 9.447, 7.6], [5.799, 5.492, 6.377], [7.707, 5.668, 10.798], [1.445, 9.337, 10.115], [1.449, 0.188, 21.318], [5.284, 8.943, 20.839], [9.337, 3.912, 16.04], [0.081, 0.192, 22.791], [1.148, 7.156, 19.287], [9.286, 1.938, 22.419], [1.448, 7.189, 21.317], [9.286, 8.937, 22.421], [1.241, 3.605, 19.159], [6.656, 0.687, 19.086], [8.802, 9.302, 17.411], [6.235, 2.334, 17.155], [5.329, 7.192, 22.797], [7.502, 7.482, 17.62], [8.141, 0.188, 22.847], [2.459, 3.607, 17.373], [2.561, 1.938, 21.035], [0.044, 5.475, 18.804], [3.697, 2.019, 17.106], [0.831, 2.23, 16.973], [0.082, 7.191, 22.792], [8.141, 3.689, 22.846], [4.033, 8.937, 22.422], [6.698, 7.189, 21.323], [3.871, 3.789, 18.971], [0.034, 5.444, 20.834], [3.858, 4.84, 14.742], [7.809, 1.939, 21.035], [5.464, 5.697, 14.096], [8.755, 1.698, 17.478], [7.726, 3.738, 17.514], [1.449, 3.689, 21.318], [0.2, 8.762, 18.495], [8.14, 7.188, 22.848], [5.329, 0.19, 22.796], [7.81, 5.44, 21.034], [4.897, 2.928, 14.815], [4.933, 1.911, 18.825], [7.812, 8.938, 21.035], [5.33, 3.69, 22.797], [4.033, 5.438, 22.423], [6.781, 5.52, 17.22], [9.19, 3.903, 18.837], [4.034, 1.937, 22.424], [5.092, 5.478, 18.656], [0.249, 10.446, 15.272], [0.034, 8.943, 20.835], [5.283, 5.443, 20.84], [4.141, 10.407, 18.96], [0.081, 3.69, 22.79], [2.888, 3.689, 22.846], [7.513, 7.796, 15.62], [1.047, 5.236, 17.131], [10.371, 2.027, 18.702], [6.434, 3.778, 19.188], [6.698, 0.188, 21.324], [0.671, 0.169, 19.056], [8.563, 5.503, 14.078], [2.35, 6.412, 15.066], [2.889, 0.188, 22.846], [6.975, 6.94, 13.836], [0.034, 1.943, 20.833], [2.562, 8.939, 21.031], [9.359, 6.959, 18.174], [9.285, 5.438, 22.42], [6.697, 3.689, 21.323], [5.282, 1.944, 20.839], [9.86, 1.868, 15.426], [8.27, 0.481, 15.304], [2.888, 7.188, 22.845], [7.123, 0.336, 17.11], [2.561, 5.439, 21.033], [9.188, 9.132, 15.172], [1.443, 8.434, 17.017], [2.046, 0.318, 14.104], [0.255, 5.317, 15.238], [2.405, 8.963, 14.632], [10.419, 0.822, 11.811], [8.959, 0.438, 12.254], [6.628, 6.926, 19.299], [5.625, 8.279, 13.208], [5.576, 0.662, 15.581], [3.836, 0.94, 13.619], [4.025, 4.934, 16.738], [1.947, 3.931, 15.152], [8.072, 9.178, 11.547], [7.987, 1.474, 12.986], [6.1, 9.047, 17.863], [8.559, 8.539, 13.421], [0.156, 4.409, 13.334], [4.966, 2.097, 16.189], [1.484, 3.426, 13.618]]}, "run_times": ["melt and quench of 2 cells with the learned potential PET-MAD, 64 runs (164 atoms): 2,131 to 5,766 s each on 4 vCPUs (AMD EPYC, Intel Xeon).", "r²SCAN relaxation, 128 runs (164 atoms): 101 to 643 s each on 16 vCPUs (AMD EPYC, Intel Xeon).", "HSE06 single point, 4 runs (164 atoms): 531 to 794 s each on 16 vCPUs (AMD EPYC, Intel Xeon)."]}